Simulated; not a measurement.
{"film": "amorphous In–Zn oxide (In:Zn = 1:5)", "defect": "one added H", "method": "Plane-wave PAW DFT in VASP 6.6.1, with the potentials In_d, Ga_d_GW, Zn, O and H, at 450 eV, in a periodic amorphous cell of about 72 metal atoms, made self-consistent at the one k-point (¼, ¼, ¼). Each run begins with a rough one in PBEsol, which in a charged cell gives a BRMIX warning, as it starts from neutral atoms. Every run is a single point at a structure that r²SCAN relaxed in our DFT code, in a cell that a learned potential had quenched. A defect's structure is a minimum from a search about one site. It needn't be the lowest there, nor its charge the stable one. The cell has one defect for about 100 O, and a uniform background cancels any charge. Its O are matched to the perfect film's by the least movement, which also names any vacant site, and a distance from the defect is from the nearest of that site and its H. r²SCAN and LAK are meta-GGAs, and HSE06 is a screened hybrid. A quadrupole coupling, as NMR sees it, is C_Q = eQV_zz/h, where V_zz is the largest principal value in size of the electric field gradient at the nucleus, with the atoms at rest and no spin. η is that tensor's asymmetry, from 0 to 1, and near 1 the sign of C_Q means little. Q is 2.85783 for ²H, −25.58 for ¹⁷O, 772 for ¹¹⁵In, 107 for ⁷¹Ga and 122 for ⁶⁷Zn, in mb (Pyykkö, Mol. Phys. 116, 1328, 2018), the last good to 8%. The cores are frozen, so their polarisation is left out. The atoms described are any H, any hydroxyl's O, the nearest metal to any H on metal and, where electrons are trapped, the nearby metal or pair of metals whose spheres gain most s electrons in r²SCAN. Beside an H, those must also match the metals that hold the electrons in our DFT code. If that leaves no O or no metal, the most changed one is added, which is that within 4 Å whose 1s level the defect moves most, up or down. In, Ga and Zn count as bonded to O within 2.65, 2.35 and 2.5 Å, and to H within 2.45, 2.2 and 2.25, and H to O within 1.3.", "film's_making": "The film is modelled by 6 cubic, periodic and stoichiometric cells of 150 atoms, with no surface and no hydrogen of their own. A learned potential cooled each from a melt, at 30 K/ps from 1,900 to 700 K, at no pressure. Most compositions were cooled more slowly, but those like this one then tend to crystallise. 2 more of this film's cells were dropped for beginning to crystallise. r²SCAN relaxed the cells to zero pressure, though a cube keeps a shear stress of about 1 GPa, and aged them: it put a vacancy (neutral, and +2) or a proton at each O, or a hydride beside each metal atom, relaxed, undid that and relaxed again, and kept any form that was over 0.04 eV lower with no O–O or metal–metal bond. A wider search can still find lower ones. A sputtered or ALD film isn't made so, and its structure may differ.", "known_errors": "Against PySCF's r²SCAN with all electrons in 11 small molecules, the gradients at In, Ga and Zn were on average 10 to 12% too small with the usual potentials, and 2 to 4% with semicore ones, which free the next s and p shells. With either they were about 4% too small at O, and 3% too large at H. In four cells of amorphous InGaZnO₄, semicore potentials raised In's by 10%, Ga's by 9% and Zn's by 4%. No value here is corrected for that. In five defects' cells with the usual potentials, a cutoff of 600 eV or four k-points moved an element's in r²SCAN by under 1% on average. No larger cell was tried, and no second code has repeated a film.", "lab_check": "Against seven measured couplings of Zn, Ga and O in crystalline oxides and hydroxides, r²SCAN's median miss was 20%, which misses our bar of 15%, LAK's 20% and HSE06's 18%. r²SCAN's were 20 to 26% too small at three Ga, 43% at the one Zn, and up to 17% too large at three O. With semicore potentials, which we tried afterwards, its median miss was 18%. We found none at In or H, or in a film.", "series": "Quadrupole couplings: added H atoms in amorphous In–Zn oxide (In:Zn = 1:5)", "cell": {"name": "cell 5, site 104", "atoms_with_no_defect": "In12 Zn60 O78", "side_Å": 12.18, "film's_density_g/cm³": 5.92}, "charge": "−1", "hydrogen_is": "H on metal", "atoms_within_4_Å_of_the_defect_or_described_below,_by_their_numbers_in_this_cell,_xyz_in_Å": "H 150: 0.00 0.00 0.00; Zn 17: 1.30 -0.95 -0.58; In 0: -1.48 -0.38 1.07; O 126: -2.28 -0.50 -0.88; O 111: 2.18 -0.59 1.07; O 90: 1.38 2.11 -0.63; Zn 60: -0.79 2.52 -0.66; Zn 37: 2.15 1.44 1.02; O 104: -0.59 2.33 1.49; O 80: -0.36 -0.55 2.87; Zn 58: 1.10 1.35 -2.40; O 94: 0.71 -2.75 -0.93; O 76: 1.54 -0.58 -2.55; Zn 21: -1.76 0.20 -2.64; Zn 19: 1.27 -1.61 2.49; O 123: -1.69 -2.54 1.11; O 100: -0.78 1.92 -2.54; Zn 16: 0.18 1.38 3.06; Zn 62: -2.21 -2.51 -0.93; Zn 18: 0.38 -2.07 -2.88; O 115: -2.76 2.33 -0.38; Zn 23: -0.08 -3.68 0.66; O 85: -3.04 0.59 2.11", "about_this_form": ["This form came from a search for H on metal, which usually isn't the lowest at this charge: in r²SCAN a hydroxyl beside a metal–metal bond is often lower.", "The film doesn't go back once this defect is undone, so its changes include a lasting rearrangement."], "nuclei": [{"nucleus": "²H of atom 150", "is": "an H on metal", "neighbours_(and_how_many_O_each_metal_has)": "Zn at 1.71 Å (3 O), In at 1.87 Å (4 O); nearest O at 2.49 and 2.50 Å", "C_Q_MHz": {"r²SCAN": 0.061, "LAK": 0.063, "HSE06": 0.064}, "η": {"r²SCAN": 0.26, "LAK": 0.26, "HSE06": 0.27}}, {"nucleus": "¹⁷O of atom 126", "is": "the most changed O within 4 Å", "neighbours_(and_how_many_O_each_metal_has)": "Zn at 1.96 Å (4 O), Zn at 2.01 Å (5 O), Zn at 2.06 Å (5 O), In at 2.11 Å (4 O)", "from_the_defect_Å": 2.49, "in_the_perfect_film": "Zn at 1.98 Å (4 O), Zn at 2.09 Å (5 O), Zn at 2.09 Å (4 O), In at 2.10 Å (5 O)", "moved_from_there_Å": 1.36, "in_the_perfect_film_in_r²SCAN": {"C_Q_MHz": 3.06, "η": 0.94}, "C_Q_MHz": {"r²SCAN": 3.62, "LAK": 3.49, "HSE06": 3.7}, "η": {"r²SCAN": 0.69, "LAK": 0.69, "HSE06": 0.71}}, {"nucleus": "⁶⁷Zn of atom 17", "is": "the nearest metal to an H on metal", "neighbours": "O at 1.91, 1.93 and 2.02 Å; H at 1.71 Å; nearest metal Zn at 2.72 Å", "from_the_defect_Å": 1.71, "in_the_perfect_film": "O at 1.89, 1.96, 2.02 and 2.09 Å; nearest metal Zn at 2.64 Å", "moved_from_there_Å": 0.23, "in_the_perfect_film_in_r²SCAN": {"C_Q_MHz": -21.6, "η": 0.73}, "C_Q_MHz": {"r²SCAN": -22.5, "LAK": -22.5, "HSE06": -23.5}, "η": {"r²SCAN": 0.65, "LAK": 0.64, "HSE06": 0.63}}], "other_atoms_within_4_Å": {"columns": "the atom (and its neighbours), its distance from the defect in Å, C_Q in MHz in the perfect film in r²SCAN, the same here in r²SCAN, LAK and HSE06, and η here in r²SCAN", "rows": ["In 0 (4 O and 1 H, was 5 O) 1.87 335 225 225 237 0.67", "O 111 (Zn4) 2.50 -1.88 -1.76 -1.75 -1.76 0.60", "O 90 (Zn4) 2.60 -2.17 -2.75 -2.65 -2.78 0.35", "Zn 60 (5 O) 2.72 13.5 15.8 16.2 16.0 0.29", "Zn 37 (4 O) 2.78 -18.9 -18.9 -19.4 -19.9 0.45", "O 104 (In2Zn2) 2.83 1.83 2.04 1.92 2.11 0.46", "O 80 (InZn3) 2.94 1.96 1.61 1.48 1.68 0.90", "Zn 58 (4 O) 2.97 -16.3 -15.2 -15.6 -16.0 0.56", "O 94 (Zn4) 2.99 2.86 2.64 2.49 2.76 0.39", "O 76 (Zn4) 3.04 2.61 2.36 2.19 2.44 0.80", "Zn 21 (4 O) 3.18 19.8 30.7 31.4 31.2 0.57", "Zn 19 (4 O) 3.22 25.5 22.0 22.4 22.3 0.26", "O 123 (In2Zn2) 3.25 3.75 2.83 2.66 3.02 0.75", "O 100 (Zn4) 3.28 -2.28 -2.23 -2.17 -2.28 0.57", "Zn 16 (4 O) 3.36 -15.5 -15.2 -15.5 -16.0 0.52", "Zn 62 (5 O) 3.47 7.0 -11.8 -12.2 -12.1 0.90", "Zn 18 (4 O) 3.57 31.0 31.0 31.7 31.4 0.67", "O 115 (InZn3, was In2Zn2) 3.63 -1.63 2.21 2.05 2.33 0.52", "Zn 23 (5 O) 3.74 -11.2 -11.1 -11.5 -11.5 0.92", "O 85 (In2Zn2) 3.74 -2.86 -2.84 -2.66 -3.00 0.62"]}, "run_times": ["r²SCAN ground state, with core levels and field gradients, in VASP, 2 runs (150 to 151 atoms): 295 to 380 s each on 16 vCPUs (AMD EPYC, Intel Xeon).", "LAK ground state, with core levels and field gradients, in VASP (151 atoms): 567 s on 16 vCPUs (AMD EPYC).", "HSE06 ground state, with core levels and field gradients, in VASP (151 atoms): 2,535 s on 16 vCPUs (AMD EPYC)."]}